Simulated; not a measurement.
{"series": "XPS lines: Cl at the O vacancy of amorphous Al₂O₃ in a stack of amorphous Al₂O₃ on amorphous InGaZnO₄, by its depth at interface 1, amorphous InGaZnO₄ under amorphous Al₂O₃", "what_changes": "its depth, and with it the local bonds and strain, which differ from site to site. The atom with the hole differs too, as each member says", "about": "These values are gathered from the members' own records, and the series may have further members that aren't given here. A pair of members is compared in the methods that have both. The methods disagree on it if two put it in opposite orders, each by more than any stated margin, and it's otherwise too close to tell if one is within that margin. Signs are counted likewise. A percentage is null where the mean size is within the margin. Agreement between methods doesn't show that they're right.", "quantities": [{"quantity": "the change that the defect makes in an atom's Al 2p binding energy, in eV, with the defect in charge +1", "methods_and_checks": ["XPS binding energies by ΔSCF in VASP 6.6.1, with plane waves to 420 eV and PAW potentials, in the screened hybrid HSE06, the meta-GGA r²SCAN and the GGA PBEsol, each self-consistent. A binding energy is the total energy with one core electron taken from one atom, less the ground state's, with the atoms held. The valence electrons relax about the hole. The hole is spherical and has no spin, and the other core electrons are frozen, so there are no multiplets, spin–orbit splittings, satellites or widths. The structures were relaxed beforehand in our DFT code's HSE06. The runs have the one k-point (¼, ¼, ¼). The electron leaves the cell, and the hole's periodic images are removed by this study's own solution of Komsa and Pasquarello's model, with the layers' calculated optical permittivities. That leaves a lone hole at its nearest interface, with the thick layer on each side going on for ever, and with any layer of under 8.5 Å between them as it is. No layer has free carriers. The defect has the lowest form that a search found near its site, from starts that were built by rule or proposed by learned potentials. It's named as it was built, and its bonds show what it became. Only a few of the added and near atoms have a hole. Most near ones were picked for a bond to an added atom or for the largest change of their potential in our DFT code, so they aren't typical. Each charge has the spin that a search for lower electronic states found in our DFT code, and keeps it with the hole. Of the charges that stayed at the defect, those given are up to three that HSE06 has lowest as the Fermi level crosses the upper half of the gap of amorphous InGaZnO₄, with the one at its top, and the neutral one of a bare O vacancy. None under −4 was tried, and those over +4 only for some impurities and added protons. The defect's own images are removed by that model too, with static permittivities, and its cell is lined up with the clean stack at the far atoms. Each binding energy is calculated as a difference from the same line in a gas, and put on an absolute scale by the measured Al 2p at 79.33 eV in Al(C₅H₇O₂)₃ (as given in Schaaf, Lawrence Berkeley Laboratory preprint LBL-4176, 1975, on an old scale that is probably about 0.2 eV low). A shift uses no measured value. The valence edge of amorphous InGaZnO₄ is its bulk's, at the layer's middle in the clean stack, in each functional's own bands, and a crystal's includes spin–orbit coupling. Its distance from this cell's last filled level is our DFT code's, with r²SCAN's for PBEsol. A measurement from the Fermi level is higher by that level's height over the edge. Against measurements, this study's HSE06 values (r²SCAN's at metals) were off on average by 0.32 eV (28.4%) in 55 shifts of atoms at interfaces or defects (with the right sign in 50 of the 51 of 0.3 eV or more), 0.33 eV (12.1%) in 16 shifts between layers (with the right sign in 16 of the 16 of 0.3 eV or more) and 0.42 eV (42% of a typical shift of 1 eV) in 38 lines counted from another element's or from a metal's Fermi level. Our marks are 25% with nine right signs in ten for each of the first two groups, and 0.5 eV for the third. By those, the first misses. Without GeO₂'s values, whose miss led us to change Ge's PAW file, the first group was 0.29 eV (26.6%) off, and the first misses. 49 more measured values have no calculated one. A measured peak's assignment to a bonding is itself often inferred, and some were measured on another shell, as Ga's and Ge's 3d. As a test of the frozen core, HSE06's shifts between gas molecules were set against all-electron ΔSCF in PySCF: Al 2p was, on average over 2 shifts, 0.15 eV (12%) off. Each value is one atom's, in one small model, and atoms of one bonding differ by a few tenths of an eV in a glass. The core is frozen but for the hole."], "members": [{"member": "a vacancy of O, with Cl (built at O122), 2.1 Å into the amorphous Al₂O₃ from interface 1: Al183, bonded to the added Cl, with bonds to three O and one Cl", "note": "With the defect in charge +1, 6 bonds beyond the defect's own atoms have formed or broken, so the changes include a rearrangement of the stack.", "HSE06": 0.68, "r²SCAN": 0.66, "PBEsol": 0.61}, {"member": "a vacancy of O, with Cl (built at O79), 5.2 Å into the amorphous Al₂O₃ from interface 1: Al154, bonded to the added Cl, with bonds to five O and one Cl", "HSE06": 0.66, "r²SCAN": 0.65, "PBEsol": 0.57}], "agreement": {"margin": 0.1, "all methods": {"on_each_member's_sign": {"agree": 2, "disagree": 0}, "on_each_pair's_order": {"agree": 0, "disagree": 0, "too_close_to_tell": 1}}, "r²SCAN against HSE06": {"on_each_member's_sign": {"agree": 2, "disagree": 0}, "on_each_pair's_order": {"agree": 0, "disagree": 0, "too_close_to_tell": 1}, "mean_difference": -0.015, "mean_absolute_difference_as_percent_of_the_mean_size": 2.2, "mean_absolute_difference_in_changes_between_members_as_percent_of_their_mean_size": null}, "PBEsol against HSE06": {"on_each_member's_sign": {"agree": 2, "disagree": 0}, "on_each_pair's_order": {"agree": 0, "disagree": 0, "too_close_to_tell": 1}, "mean_difference": -0.08, "mean_absolute_difference_as_percent_of_the_mean_size": 11.9, "mean_absolute_difference_in_changes_between_members_as_percent_of_their_mean_size": null}}}, {"quantity": "the added atom's Cl 2p₃/₂ binding energy on a scale that puts the mean O 1s line of the amorphous Al₂O₃ at 531 eV, in eV, with the defect in charge +1", "methods_and_checks": ["XPS binding energies by ΔSCF in VASP 6.6.1, with plane waves to 420 eV and PAW potentials, in the screened hybrid HSE06, the meta-GGA r²SCAN and the GGA PBEsol, each self-consistent. A binding energy is the total energy with one core electron taken from one atom, less the ground state's, with the atoms held. The valence electrons relax about the hole. The hole is spherical and has no spin, and the other core electrons are frozen, so there are no multiplets, spin–orbit splittings, satellites or widths. The structures were relaxed beforehand in our DFT code's HSE06. The runs have the one k-point (¼, ¼, ¼). The electron leaves the cell, and the hole's periodic images are removed by this study's own solution of Komsa and Pasquarello's model, with the layers' calculated optical permittivities. That leaves a lone hole at its nearest interface, with the thick layer on each side going on for ever, and with any layer of under 8.5 Å between them as it is. No layer has free carriers. The defect has the lowest form that a search found near its site, from starts that were built by rule or proposed by learned potentials. It's named as it was built, and its bonds show what it became. Only a few of the added and near atoms have a hole. Most near ones were picked for a bond to an added atom or for the largest change of their potential in our DFT code, so they aren't typical. Each charge has the spin that a search for lower electronic states found in our DFT code, and keeps it with the hole. Of the charges that stayed at the defect, those given are up to three that HSE06 has lowest as the Fermi level crosses the upper half of the gap of amorphous InGaZnO₄, with the one at its top, and the neutral one of a bare O vacancy. None under −4 was tried, and those over +4 only for some impurities and added protons. The defect's own images are removed by that model too, with static permittivities, and its cell is lined up with the clean stack at the far atoms. Each binding energy is calculated as a difference from the same line in a gas, and put on an absolute scale by the measured Cl 2p₃/₂ at 207.22 eV in HCl (as given in Jolly, Lawrence Berkeley Laboratory report LBL-2565, 1974, on an old scale that is probably about 0.2 eV low). A shift uses no measured value. The valence edge of amorphous InGaZnO₄ is its bulk's, at the layer's middle in the clean stack, in each functional's own bands, and a crystal's includes spin–orbit coupling. Its distance from this cell's last filled level is our DFT code's, with r²SCAN's for PBEsol. A measurement from the Fermi level is higher by that level's height over the edge. Against measurements, this study's HSE06 values (r²SCAN's at metals) were off on average by 0.32 eV (28.4%) in 55 shifts of atoms at interfaces or defects (with the right sign in 50 of the 51 of 0.3 eV or more), 0.33 eV (12.1%) in 16 shifts between layers (with the right sign in 16 of the 16 of 0.3 eV or more) and 0.42 eV (42% of a typical shift of 1 eV) in 38 lines counted from another element's or from a metal's Fermi level. Our marks are 25% with nine right signs in ten for each of the first two groups, and 0.5 eV for the third. By those, the first misses. Without GeO₂'s values, whose miss led us to change Ge's PAW file, the first group was 0.29 eV (26.6%) off, and the first misses. 49 more measured values have no calculated one. A measured peak's assignment to a bonding is itself often inferred, and some were measured on another shell, as Ga's and Ge's 3d. As a test of the frozen core, HSE06's shifts between gas molecules were set against all-electron ΔSCF in PySCF: Cl 2p was, on average over 2 shifts, 0.04 eV (4%) too large. Each value is a layer's mean, in one small model, and atoms of one bonding differ by a few tenths of an eV in a glass. The core is frozen but for the hole."], "members": [{"member": "a vacancy of O, with Cl (built at O122), 2.1 Å into the amorphous Al₂O₃ from interface 1: Cl271, added, with bonds to one Al and one In", "note": "With the defect in charge +1, 6 bonds beyond the defect's own atoms have formed or broken, so the changes include a rearrangement of the stack.", "HSE06": 199.8, "r²SCAN": 199.72, "PBEsol": 199.61}, {"member": "a vacancy of O, with Cl (built at O79), 5.2 Å into the amorphous Al₂O₃ from interface 1: Cl271, added, with bonds to three Al", "HSE06": 200.5, "r²SCAN": 200.45, "PBEsol": 200.32}], "agreement": {"margin": 0.1, "all methods": {"on_each_member's_sign": {"agree": 2, "disagree": 0}, "on_each_pair's_order": {"agree": 1, "disagree": 0}}, "r²SCAN against HSE06": {"on_each_member's_sign": {"agree": 2, "disagree": 0}, "on_each_pair's_order": {"agree": 1, "disagree": 0}, "mean_difference": -0.065, "mean_absolute_difference_as_percent_of_the_mean_size": 0.0, "mean_absolute_difference_in_changes_between_members_as_percent_of_their_mean_size": 4.3}, "PBEsol against HSE06": {"on_each_member's_sign": {"agree": 2, "disagree": 0}, "on_each_pair's_order": {"agree": 1, "disagree": 0}, "mean_difference": -0.185, "mean_absolute_difference_as_percent_of_the_mean_size": 0.1, "mean_absolute_difference_in_changes_between_members_as_percent_of_their_mean_size": 1.4}}}, {"quantity": "the change that the defect makes in an atom's O 1s binding energy, in eV, with the defect in charge +1", "methods_and_checks": ["XPS binding energies by ΔSCF in VASP 6.6.1, with plane waves to 420 eV and PAW potentials, in the screened hybrid HSE06, the meta-GGA r²SCAN and the GGA PBEsol, each self-consistent. A binding energy is the total energy with one core electron taken from one atom, less the ground state's, with the atoms held. The valence electrons relax about the hole. The hole is spherical and has no spin, and the other core electrons are frozen, so there are no multiplets, spin–orbit splittings, satellites or widths. The structures were relaxed beforehand in our DFT code's HSE06. The runs have the one k-point (¼, ¼, ¼). The electron leaves the cell, and the hole's periodic images are removed by this study's own solution of Komsa and Pasquarello's model, with the layers' calculated optical permittivities. That leaves a lone hole at its nearest interface, with the thick layer on each side going on for ever, and with any layer of under 8.5 Å between them as it is. No layer has free carriers. The defect has the lowest form that a search found near its site, from starts that were built by rule or proposed by learned potentials. It's named as it was built, and its bonds show what it became. Only a few of the added and near atoms have a hole. Most near ones were picked for a bond to an added atom or for the largest change of their potential in our DFT code, so they aren't typical. Each charge has the spin that a search for lower electronic states found in our DFT code, and keeps it with the hole. Of the charges that stayed at the defect, those given are up to three that HSE06 has lowest as the Fermi level crosses the upper half of the gap of amorphous InGaZnO₄, with the one at its top, and the neutral one of a bare O vacancy. None under −4 was tried, and those over +4 only for some impurities and added protons. The defect's own images are removed by that model too, with static permittivities, and its cell is lined up with the clean stack at the far atoms. Each binding energy is calculated as a difference from the same line in a gas, and put on an absolute scale by the measured O 1s at 539.9 eV in H₂O (as given in Huang, J. Chem. Theory Comput., 20, 7990, 2024). A shift uses no measured value. The valence edge of amorphous InGaZnO₄ is its bulk's, at the layer's middle in the clean stack, in each functional's own bands, and a crystal's includes spin–orbit coupling. Its distance from this cell's last filled level is our DFT code's, with r²SCAN's for PBEsol. A measurement from the Fermi level is higher by that level's height over the edge. Against measurements, this study's HSE06 values (r²SCAN's at metals) were off on average by 0.32 eV (28.4%) in 55 shifts of atoms at interfaces or defects (with the right sign in 50 of the 51 of 0.3 eV or more), 0.33 eV (12.1%) in 16 shifts between layers (with the right sign in 16 of the 16 of 0.3 eV or more) and 0.42 eV (42% of a typical shift of 1 eV) in 38 lines counted from another element's or from a metal's Fermi level. Our marks are 25% with nine right signs in ten for each of the first two groups, and 0.5 eV for the third. By those, the first misses. Without GeO₂'s values, whose miss led us to change Ge's PAW file, the first group was 0.29 eV (26.6%) off, and the first misses. 49 more measured values have no calculated one. A measured peak's assignment to a bonding is itself often inferred, and some were measured on another shell, as Ga's and Ge's 3d. Of the shifts in the first two groups, O's 12 were 0.50 eV (32.1%) off. As a test of the frozen core, HSE06's shifts between gas molecules were set against all-electron ΔSCF in PySCF: O 1s was, on average over 15 shifts, 0.02 eV (1%) off. Each value is one atom's, in one small model, and atoms of one bonding differ by a few tenths of an eV in a glass. The core is frozen but for the hole."], "members": [{"member": "a vacancy of O, with Cl (built at O122), 2.1 Å into the amorphous Al₂O₃ from interface 1: O205, 3.0 Å from the defect's centre, with bonds to three Al", "note": "With the defect in charge +1, 6 bonds beyond the defect's own atoms have formed or broken, so the changes include a rearrangement of the stack.", "HSE06": 0.62, "r²SCAN": 0.61, "PBEsol": 0.58}, {"member": "a vacancy of O, with Cl (built at O79), 5.2 Å into the amorphous Al₂O₃ from interface 1: O217, 2.9 Å from the defect's centre, with bonds to three Al", "HSE06": 0.73, "r²SCAN": 0.71, "PBEsol": 0.66}], "agreement": {"margin": 0.1, "all methods": {"on_each_member's_sign": {"agree": 2, "disagree": 0}, "on_each_pair's_order": {"agree": 0, "disagree": 0, "too_close_to_tell": 1}}, "r²SCAN against HSE06": {"on_each_member's_sign": {"agree": 2, "disagree": 0}, "on_each_pair's_order": {"agree": 0, "disagree": 0, "too_close_to_tell": 1}, "mean_difference": -0.015, "mean_absolute_difference_as_percent_of_the_mean_size": 2.2, "mean_absolute_difference_in_changes_between_members_as_percent_of_their_mean_size": 9.1}, "PBEsol against HSE06": {"on_each_member's_sign": {"agree": 2, "disagree": 0}, "on_each_pair's_order": {"agree": 0, "disagree": 0, "too_close_to_tell": 1}, "mean_difference": -0.055, "mean_absolute_difference_as_percent_of_the_mean_size": 8.1, "mean_absolute_difference_in_changes_between_members_as_percent_of_their_mean_size": 27.3}}}]}